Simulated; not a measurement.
{"formula": "Ba3Ge2N2", "space_group": "P2_1/m", "property": "Bader charges", "method": {"name": "r²SCAN+rVV10, with Bader's analysis of the density", "program": "our DFT code", "known_error": "In our tests on over 100 crystals, our DFT code's and VASP's mean charges of an element differed by 0.01 e in the median, and by about 0.3 e at most, in perchlorates, where our DFT code's match a calculation with all the electrons."}, "notes": ["Sites are numbered by element in the order of the structure's list, and are given only where an element's atoms differ by 0.05 e or more.", "A Bader charge is not an oxidation state: in a salt it's usually smaller, and in an alloy it also counts how the atoms share the space.", "Our own script averages the atoms' charges, and gives any maximum of the density on a bond between two like atoms of a non-metal or metalloid to those atoms.", "Electrons between the atoms, as in an electride, count as an atom's unless the density has a maximum there."], "structure": {"cell": {"a": 9.628, "b": 4.016, "c": 10.111, "beta": 113.67}, "sites": [["Ba", "2e", 0.0284, 0.25, 0.1738], ["Ba", "2e", 0.6158, 0.25, 0.8571], ["Ba", "2e", 0.8129, 0.25, 0.4414], ["Ge", "2e", 0.2469, 0.25, 0.8468], ["Ge", "2e", 0.4222, 0.25, 0.4453], ["N", "2e", 0.0702, 0.25, 0.6756], ["N", "2e", 0.1809, 0.25, -0.0016]], "relaxed_in": "r²SCAN+rVV10", "starting_structure": "a measured one from the Crystallography Open Database"}, "values": {"mean_charges_e": {"Ba": 1.31, "Ge": -0.27, "N": -1.69}, "charges_of_unlike_sites_e": {"Ge1": 0.33, "Ge2": -0.86}, "mean_basin_volumes_Å3": {"Ba": 28.1, "Ge": 29.9, "N": 17.4}}, "ground_state": {"method": "r²SCAN+rVV10", "program": "our DFT code", "energy_above_hull_meV_per_atom": 0, "magnetic_order": "none"}, "run_times": {"this_property": ["Our DFT code, r²SCAN+rVV10 single point with Bader charges (14 atoms, 240 k-points): 16 s on 16 vCPUs (AMD EPYC)."]}}